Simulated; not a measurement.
{"formula": "Cu2HfTeSe2", "space_group": "C2/m", "property": "orbital make-up of the electronic states", "method": {"name": "r²SCAN, with Löwdin's projections of the states", "program": "our DFT code", "known_error": "In our tests on 61 crystals, our DFT code and VASP agreed within 0.05 eV on a centre and 1 point on a share nine times in ten, but another choice of orbitals often changes a share by 10 to 60% of itself, and typically moves a centre by 0.1 eV, or by 0.3 for an early metal's d and 0.7 for a metal's p."}, "notes": ["Our DFT code projects the states on free atoms' orbitals, made orthogonal by Löwdin's method, and our own script averages over energy, so counts and shares are approximate.", "A shell's centre is the mean energy of the middle 80% of its filled states, over all its element's atoms, and its marks are the means around their 10% and 90% points. Its count includes its share of the bonds, so a formally empty shell has one too.", "Energies are from the valence-band top, and states are counted down to −12 eV, or −17 for Hf 5d, Te 5s, Te 5p and Se 4p. A shell may have gaps between its marks, so its centre is a mean and needn't be a level. Weight in a distant band can pull a mark far out, and the centre too.", "The shares of the highest filled and the lowest empty state are means over any states that are degenerate with them. Those within 0.3 eV can differ, since a flatter band nearby can outweigh that state.", "The rest of the states lies in shells that aren't named, such as most elements' outer s, or in no orbital, as between the atoms. Most metals' empty p shells aren't projected on, so their neighbours' counts and shares take in part of that weight.", "These states are calculated without spin–orbit coupling, which would split Hf 5d, Se 4p and Te 5p.", "The remaining notes are on the crystal's structure and ground state.", "r²SCAN puts Cu's and Ag's filled d levels too high, so such a compound's gap is typically 0.6 to 1.1 eV too narrow, and can close."], "structure": {"cell": {"a": 19.753, "b": 3.922, "c": 6.958, "beta": 98.68}, "sites": [["Cu", "4i", 0.0498, 0, 0.1477], ["Cu", "4i", 0.2887, 0, 0.5572], ["Hf", "4i", 0.3477, 0, 0.9534], ["Te", "4i", 0.0805, 0, 0.7994], ["Se", "4i", 0.2462, 0, 0.2147], ["Se", "4i", 0.4102, 0, 0.6604]], "relaxed_in": "r²SCAN", "starting_structure": "a calculated one from the Open Quantum Materials Database"}, "values": {"filled_shells": {"Cu 3d": {"electrons_per_atom": 9.7, "centre_eV": -2.59, "lower_mark_eV": -4.0, "upper_mark_eV": -1.4}, "Hf 5d": {"electrons_per_atom": 2.9, "centre_eV": null, "lower_mark_eV": null, "upper_mark_eV": -1.0}, "Te 5s": {"electrons_per_atom": 1.8, "centre_eV": -11.32, "lower_mark_eV": -11.7, "upper_mark_eV": -7.3}, "Te 5p": {"electrons_per_atom": 4.4, "centre_eV": -2.83, "lower_mark_eV": -5.0, "upper_mark_eV": -0.9}, "Se 4p": {"electrons_per_atom": 4.7, "centre_eV": -3.69, "lower_mark_eV": -5.7, "upper_mark_eV": -1.1}}, "shares_within_0.3_eV_of_the_valence_band_top_percent": {"Se 4p": 37, "Te 5p": 24, "Cu 3d": 24, "Hf 5d": 12, "the rest": 2}, "shares_within_0.3_eV_of_the_conduction_band_bottom_percent": {"Hf 5d": 74, "Te 5p": 7, "Se 4p": 5, "Cu 3d": 5, "the rest": 9}, "shares_of_the_highest_filled_state_percent": {"Se 4p": 39, "Te 5p": 26, "Cu 3d": 19, "Hf 5d": 14, "the rest": 1}, "shares_of_the_lowest_empty_state_percent": {"Hf 5d": 77, "Te 5p": 7, "Cu 3d": 3, "Se 4p": 3, "Te 5s": 1, "the rest": 10}}, "ground_state": {"method": "r²SCAN", "program": "our DFT code", "energy_above_hull_meV_per_atom": 81, "magnetic_order": "none"}, "notes_on_the_results": {"notes": ["Part of Hf 5d lies far down, among the s bands, which pull its lower mark down to −9.5 eV, and can pull its centre too, which comes out at −3.38 eV, so neither is given as a value."]}, "run_times": {"this_property": ["Our DFT code, r²SCAN single point with density of states (12 atoms, 320 k-points, 1,800-point k-mesh for the density of states): 66 s on 16 vCPUs (AMD EPYC)."]}}